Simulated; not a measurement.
{"formula": "SrGa3Al9O19", "space_group": "P6_3/mmc", "property": "relaxed structure and formation energy", "method": {"name": "r²SCAN", "program": "dft", "known_error": "On oxides and halides in our tests, it missed measured formation enthalpies by 0.07 eV per atom and volumes by 1% on average. Its competing phases and elements may have used any of our builds. Put on one zero, their energies agreed within 0.13 meV per atom in nine of ten, but about one magnetic run in fifty ended in another state."}, "notes": ["A learned potential took the relaxation's first steps, and DFT finished it. No distortion of lower symmetry was looked for, except any that an order of spins or orbitals brings, so the crystal may be unstable against one.", "The hull is built from a list of measured and predicted phases of these elements, in the same method. Most of those were relaxed by a learned potential and then loosely by DFT, which in a few left the potential's cell as it was.", "A label such as Ga1 counts that element's sites, in the structure's order.", "The gap in r²SCAN is typically 20 to 30% too narrow, by our tests."], "values": {"formation_energy_eV_per_atom": -3.059, "energy_above_hull_meV_per_atom": 0, "cohesive_energy_eV_per_atom": 6.08, "band_gap_eV": 4.17, "gap_is_direct": true, "least_direct_gap_eV": 4.17, "density_g_per_cm3": 4.63, "volume_Å3_per_atom": 9.46, "magnetic_order": "none", "dimensions_of_bonding": 3, "is_polar": false, "nearest_neighbours_Å": {"Ga–O": 1.81, "Al–O": 1.82, "Sr–O": 2.76}, "neighbours": {"Sr": "12 O (6 at 2.76 and 6 at 2.81 Å) [SrO₁₂ anticuboctahedron]", "Ga1": "5 O (3 at 1.81 and 2 at 2.25 Å) [GaO₃ trigonal plane]", "Ga2": "4 O (3 at 1.86 and 1 at 1.88 Å) [GaO₄ tetrahedron]", "Al1": "6 O at 1.88 Å [AlO₆ octahedron, angles 85 to 95°]", "Al2 and Al3": "6 O at 1.82 to 2.00 Å [AlO₆ octahedron, angles 79 to 100°]", "O1": "3 Al at 1.85 Å and 1 Ga at 2.25 Å", "O2 and O4": "1 Ga at 1.86 to 1.88 Å and 3 Al at 1.88 to 2.00 Å", "O3": "1 Ga at 1.81 Å, 2 Al at 1.95 Å and 2 Sr at 2.81 Å", "O5": "3 Al (2 at 1.82 and 1 at 1.89 Å) and 1 Sr at 2.76 Å"}, "shortest_distances_of_other_pairs_Å": {"Al–Al": 2.65, "Sr–Ga": 3.24, "Ga–Al": 3.3, "Ga–Ga": 3.47, "Sr–Al": 3.5}, "lowest_mixture_of_other_formulas": [{"formula": "SrAl12O19", "space_group": "P6_3/mmc", "share_of_atoms": 0.75, "formation_energy_eV_per_atom": -3.321, "structure_is_from": "the Materials Project"}, {"formula": "SrGa12O19", "space_group": "P6_3mc", "share_of_atoms": 0.25, "formation_energy_eV_per_atom": -2.172, "structure_is_from": "the Materials Project"}], "energy_above_that_mixture_meV_per_atom": -25}, "structure": {"cell": {"a": 5.617, "c": 22.149}, "sites": [["Sr", "2c", "1/3", "2/3", 0.25], ["Ga", "2b", 0, 0, 0.25], ["Ga", "4f", "1/3", "2/3", 0.528], ["Al", "2a", 0, 0, 0], ["Al", "4f", "1/3", "2/3", 0.6901], ["Al", "12k", 0.1682, 0.3364, 0.1093], ["O", "4e", 0, 0, 0.1485], ["O", "4f", "1/3", "2/3", 0.0571], ["O", "6h", 0.8137, 0.6274, 0.25], ["O", "12k", 0.1509, 0.3018, 0.5527], ["O", "12k", 0.4978, 0.9956, 0.1483]], "relaxed_in": "r²SCAN", "before_relaxation": {"source": "a guess, made by putting other elements into another crystal's structure, and relaxing or resizing it with learned potentials", "space_group": "P6_3mc", "cell": {"a": 5.619, "c": 22.191}, "sites": [["Sr", "2b", "1/3", "2/3", 0], ["Ga", "2a", 0, 0, 0.0072], ["Ga", "2b", "1/3", "2/3", 0.2795], ["Ga", "2b", "1/3", "2/3", 0.7237], ["Al", "2a", 0, 0, 0.2515], ["Al", "2b", "1/3", "2/3", 0.4415], ["Al", "2b", "1/3", "2/3", 0.5613], ["Al", "6c", 0.1678, 0.8322, 0.8611], ["Al", "6c", 0.1689, 0.8311, 0.1422], ["O", "2a", 0, 0, 0.1026], ["O", "2a", 0, 0, 0.3989], ["O", "2b", "1/3", "2/3", 0.1943], ["O", "2b", "1/3", "2/3", 0.8085], ["O", "6c", 0.1512, 0.8488, 0.3037], ["O", "6c", 0.1509, 0.8491, 0.6984], ["O", "6c", 0.186, 0.814, 0.5019], ["O", "6c", 0.4977, 0.5023, 0.1032], ["O", "6c", 0.4979, 0.5021, 0.8999]]}}, "notes_on_the_results": {"notes": ["The crystal's relaxation began in space group P6_3mc with 64 atoms in the primitive cell, and ended within 0.03 Å of the higher symmetry of space group P6_3/mmc.", "Through its 12 O, Sr shares faces with 6 Al, edges with 3 Ga and 6 Al, and corners with 6 Sr. Through its 5 O, Ga1 shares edges with 3 Sr, and corners with 12 Al. Through its 4 O, Ga2 shares corners with 12 Al. Through its 6 O, Al1 shares edges with 6 Al, and corners with 6 Ga. Through its 6 O, Al2 shares faces with 3 Sr and 1 Al, and corners with 3 Ga and 6 Al (Al–O–Al 128°). Through its 6 O, Al3 shares edges with 1 Sr and 5 Al, and corners with 4 Ga and 2 Al (Al–O–Al 128°).", "The formation energy is relative to fcc Sr (ferromagnetic in r²SCAN, unlike the real metal; the moments lower that metal by about 8 meV per Sr atom), α-Ga, fcc Al and O₂ molecules.", "No other structure of this formula was found to lie lower.", "No moments survive from a start with parallel spins.", "The band gap is direct, at Γ."]}, "run_times": {"relaxation_and_ground_state": ["The learned potential PET-MAD, first guess at the structure, which DFT may not use (64 atoms): 24 s on 4 vCPUs (AMD EPYC).", "r²SCAN single point (64 atoms, 16 k-points, spin-polarised): 19 s on 16 vCPUs (AMD EPYC).", "r²SCAN relaxation, 3 runs (64 atoms): from 17 s (16 k-points, 6 steps) to 29 s (98 k-points, 2 steps) on 16 vCPUs (AMD EPYC), summing to 66 s.", "r²SCAN single point with band energies, 2 runs (64 atoms, 16 k-points): 12 s (bands at 3 k-points) and 29 s (bands at 24 k-points) on 16 vCPUs (AMD EPYC).", "Together these used 35 vCPU-minutes."]}}